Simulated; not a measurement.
{"formula": "CeOs4P12", "space_group": "Im-3", "property": "the thermal expansion, the Grüneisen parameter, and the volume and bulk modulus when warm", "method": {"name": "quasi-harmonic phonons, starting from the crystal as relaxed in r²SCAN", "program": "The DFT code; the learned potential PET-OMat", "settings": {"functional": "r2SCAN", "axes": false}, "run_in": "r²SCAN", "by_quantity": ["bulk modulus: r²SCAN, Reuss's bound at 300 K", "Grüneisen parameter, linear thermal expansion: r²SCAN, quasi-harmonic to first order, at 300 K", "heat capacity: r²SCAN, quasi-harmonic to first order, at constant pressure, with the electrons' part, if any, at 300 K", "mean linear thermal expansion: r²SCAN, quasi-harmonic to first order"], "in_general": "Phonons at a few wavevectors are calculated with the crystal pulled and pushed, after relaxing it in the chosen functional. Grüneisen's relation gives the expansion, at the volume of 0 K. Further anharmonicity and magnetic disorder are left out. For 50 simple crystals at 300 K, PBEsol and r²SCAN were typically 5–10% off measurement, and one time in ten a quarter off (Adachi, 2009; Corruccini and Gniewek, 1961; others). The DFT code gives the forces and stresses. Our own scripts take the compliance and the phonons by finite differences, and sum over the modes. Learned potentials, on structures that they relaxed, usually guide the choice of wavevectors and swelling.", "caveats": ["Learned potentials only chose its wavevectors and screened its stability.", "This first-order formula was chosen here over the full quasi-harmonic one because it matched measured expansions better, and this crystal may have been among those compared."]}, "structure": {"cell": {"a": 8.09}, "sites": [["Ce", "2a", 0, 0, 0], ["Os", "8c", 0.25, 0.25, 0.25], ["P", "24g", 0, 0.1432, 0.3557]], "relaxed_in": "r²SCAN", "starting_structure": "a calculated one from the Materials Project"}, "values": {"mean_linear_thermal_expansion_at_300_K_by_r²SCAN_in_10⁻⁶/K": 6.1, "mean_linear_thermal_expansion_from_300_to_1000_K_by_r²SCAN_in_10⁻⁶/K": 7.0, "mean_Grüneisen_parameter_at_300_K_by_r²SCAN": 1.5, "thermal_pressure_coefficient_at_300_K_by_r²SCAN_in_MPa/K": 3.35, "Reuss_bulk_modulus_at_300_K_by_r²SCAN_in_GPa": "181.3 (and 187.1 at 0 K without vibrations)", "heat_capacity_at_constant_pressure_at_300_K_by_r²SCAN_in_J/(K·mol_of_atoms)": 21.3, "volume_at_300_K_with_vibrations_by_r²SCAN_in_Å³_per_atom": "15.69 (and 15.57 without them)", "mean_linear_thermal_expansion_at_300_K_in_the_full_quasi-harmonic_approximation_by_r²SCAN_in_10⁻⁶/K": 6.2, "share_of_the_positive_part_of_the_expansion_at_300_K_that_modes_with_a_negative_Grüneisen_parameter_cancel_by_r²SCAN_in_%": 0}, "notes_on_the_results": {"notes": ["Thermal expansion, quasi-harmonic to first order, in the DFT code with r²SCAN. The phonons are frozen waves at one special wavevector, in a supercell of 34 atoms, with the crystal pulled and pushed by up to 0.8%. The wavevectors were chosen by the learned potential PET-OMat, which gives 6.1 × 10⁻⁶/K for the mean coefficient, on a structure that the potential relaxed and DFT didn't. In our tests such a set typically missed a denser one's mean coefficient by 1%, and one time in ten by 4%.", "At 300 K the mean linear coefficient is 6.1 × 10⁻⁶/K. The mean coefficient is 2.4 at 100 K, 5.0 at 200 K, 6.6 at 400 K, 6.8 at 500 K, 7.1 at 700 K, 7.3 at 1000 K and 7.5 at 1300 K, and averages 7.0 from 300 to 1000 K. The modes and the stiffness are kept as at 0 K, so a real crystal's coefficient usually rises further when hot.", "At 300 K the coefficient is the mean Grüneisen parameter, 1.50, times the heat capacity, 2.24 J/(K cm³), over three times the bulk modulus, 183.7 GPa by Reuss's bound, all at the volume that zero-point motion gives at 0 K. The first two multiply to the thermal pressure coefficient, by which the pressure rises at fixed volume: 3.35 MPa/K. The full quasi-harmonic approximation, which lets the crystal soften as it swells and here, as a simplification, takes each frequency as a straight line in the strain, gives 6.2 × 10⁻⁶/K, which is no surer.", "The lowest third of the modes, at 149 cm⁻¹ on average and with 64% of their kinetic energy on Os, have a Grüneisen parameter of 1.40, and add 2.1 × 10⁻⁶/K to the mean coefficient. For the middle third (312 cm⁻¹, 95% on P) those are 1.36 and 1.8, and for the highest (399 cm⁻¹, 98% on P) 1.73 and 2.1. In our test, a finer set of wavevectors typically moved such a parameter by under 0.1, but by up to 0.4, and a frequency by up to 6%. The electrons add 0.1 × 10⁻⁶/K to the mean coefficient. No mode at these wavevectors has a negative Grüneisen parameter.", "Zero-point motion changes the static crystal's volume by +0.45%, and warming to 300 K by a further +0.31%, which makes 15.69 Å³ per atom. That takes the bulk modulus from the static crystal's 187.1 GPa to 181.3. The heat capacity at 300 K is 21.1 J/(K·mol of atoms) at constant volume, and 21.3 at constant pressure. Of each, 0.1 is the electrons'.", "The calculated modes' frequencies follow, in cm⁻¹ at the volume of 0 K, with each one's Grüneisen parameter under an even pressure in brackets. At H: 3 × 79 (2.76), 3 × 114 (0.89), 3 × 134 (0.77), 3 × 169 (1.09), 181 (1.70), 2 × 191 (1.78), 3 × 238 (0.92), 3 × 251 (1.11), 3 × 289 (0.62), 3 × 316 (1.10), 2 × 349 (2.27), 3 × 354 (1.81), 3 × 370 (2.04), 3 × 378 (1.59), 379 (2.26), 3 × 391 (1.80), 2 × 393 (2.24), 398 (1.90), 2 × 407 (1.21), 3 × 408 (1.63), 508 (0.99).", "In DFT the crystal is stable at the wavevectors that were calculated, near the volume that zero-point motion gives it, and hasn't been tested elsewhere. The electrons are smeared by 0.25 eV, which can hide an instability that comes from states near the Fermi level. The crystal is stable throughout the zone in the learned potential PET-OMat, on a structure that the potential relaxed and DFT didn't. Left out are defects, melting and other changes of phase, and any anharmonicity beyond the modes' shift with strain. The spins keep their order at 0 K, so what its loss does to the volume, which makes Invar and other magnets shrink, is left out too."], "on_the_method": {"caveats": ["The wavevectors were chosen by the learned potential PET-OMat, which gives 6.1 × 10⁻⁶/K for the mean coefficient, on a structure that the potential relaxed and DFT didn't. In our tests such a set typically missed a denser one's mean coefficient by 1%, and one time in ten by 4%.", "For the middle third (312 cm⁻¹, 95% on P) those are 1.36 and 1.8, and for the highest (399 cm⁻¹, 98% on P) 1.73 and 2.1. In our test, a finer set of wavevectors typically moved such a parameter by under 0.1, but by up to 0.4, and a frequency by up to 6%."]}}, "run_times": {"this_calculation": ["The learned potential PET-OMat, relaxation, and quasi-harmonic phonons in supercells (17-atom unit cell): 88 s on 4 vCPUs (AMD EPYC).", "r²SCAN single point, 16 runs (34 atoms, spin-polarised): from 18 s (5×5×5 k-mesh) to 16 min (48 k-points) on 16 vCPUs, summing to 63 min.", "Together these used 17 vCPU-hours."]}}